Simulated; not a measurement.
{"formula": "CsUH2Br8", "space_group": "P-1", "property": "orbital make-up of the electronic states", "method": {"name": "r²SCAN+rVV10, with Löwdin's projections of the states", "program": "our DFT code", "known_error": "In our tests on 61 crystals, our DFT code and VASP agreed within 0.05 eV on a centre and 1 point on a share nine times in ten, but another choice of orbitals often changes a share by 10 to 60% of itself, and typically moves a centre by 0.1 eV, or by 0.3 for an early metal's d and 0.7 for a metal's p."}, "notes": ["Our DFT code projects the states on free atoms' orbitals, made orthogonal by Löwdin's method, and our own script averages over energy, so counts and shares are approximate.", "A shell's centre is the mean energy of the middle 80% of its filled states, over all its element's atoms, and its marks are the means around their 10% and 90% points. Its count includes its share of the bonds, so a formally empty shell has one too.", "Energies are from the valence-band top, and states are counted down to −12 eV, or −17 for Cs 5p, U 6d and Br 4p. A shell may have gaps between its marks, so its centre is a mean and needn't be a level. Weight in a distant band can pull a mark far out, and the centre too.", "In reality the 5f states of U are much changed by spin–orbit coupling and by correlation, which are left out, so their figures are only a rough guide.", "The shares of the highest filled and the lowest empty state are means over any states that are degenerate with them. Those within 0.3 eV can differ, since a flatter band nearby can outweigh that state.", "The rest of the states lies in shells that aren't named, such as most elements' outer s, or in no orbital, as between the atoms. Most metals' empty p shells aren't projected on, so their neighbours' counts and shares take in part of that weight.", "The empty d shell of Cs isn't projected on, so the other atoms' shares take in part of that weight.", "The d shell of U is wide enough to take in part of the neighbours' states, so its weight in the filled states can be too high.", "These states are calculated without spin–orbit coupling, which would split Br 4p and Cs 5p.", "The remaining notes are on the crystal's structure and ground state.", "A partly filled 5f shell has several states in r²SCAN, and a calculation can end in one that is up to 0.1 eV per atom above the lowest, with another gap and another ranking of the magnetic orders.", "The ground state's moments on uranium are the spins alone, without the orbital moments that spin–orbit coupling brings. The real moments on uranium, and their order, may be quite different, or they may vanish.", "r²SCAN puts the filled 5f levels of uranium too high and the empty ones too low, so the real gap may be much wider than r²SCAN's, as it was by 1.5 to 2 eV in our tests of three dioxides.", "With spin–orbit coupling a gap in r²SCAN+rVV10 is usually too narrow, so it needn't be nearer the real one than the gap without.", "r²SCAN+rVV10 can choose the wrong magnetic order, or give one to a crystal that really has none."], "caution": "The crystal's structure or ground state is in some doubt; see the notes after the results.", "values": {"filled_shells": {"Cs 5p": {"electrons_per_atom": 6.0, "centre_eV": -6.91, "lower_mark_eV": -7.0, "upper_mark_eV": -6.9}, "U 6d": {"electrons_per_atom": 2.5, "centre_eV": null, "lower_mark_eV": null, "upper_mark_eV": -1.8}, "U 5f": {"electrons_per_atom": 2.8, "centre_eV": -0.87, "lower_mark_eV": -1.8, "upper_mark_eV": 0.0}, "H 1s": {"electrons_per_atom": 0.5, "centre_eV": -5.08, "lower_mark_eV": -5.2, "upper_mark_eV": -4.7}, "Br 4p": {"electrons_per_atom": 5.2, "centre_eV": -1.69, "lower_mark_eV": -3.5, "upper_mark_eV": -0.7}}, "shares_within_0.3_eV_of_the_valence_band_top_percent": {"U 5f": 99}, "shares_within_0.3_eV_of_the_conduction_band_bottom_percent": {"U 5f": 77, "Br 4p": 21, "the rest": 2}, "shares_of_the_highest_filled_state_percent": {"U 5f": 99}, "shares_of_the_lowest_empty_state_percent": {"U 5f": 75, "Br 4p": 22, "the rest": 2}}, "structure": {"cell": {"a": 6.812, "b": 6.703, "c": 9.444, "alpha": 91.45, "beta": 61.34, "gamma": 81.4}, "sites": [["Cs", "1a", 0, 0, 0], ["U", "1b", 0, 0, 0.5], ["H", "2i", 0.448, 0.3938, 0.7259], ["Br", "2i", 0.0005, 0.3204, 0.6739], ["Br", "2i", 0.3205, 0.7773, 0.5518], ["Br", "2i", 0.3249, 0.1105, 0.2267], ["Br", "2i", 0.3226, 0.4508, 0.8987]], "relaxed_in": "r²SCAN+rVV10", "starting_structure": "a calculated one from the Alexandria database"}, "ground_state": {"method": "r²SCAN+rVV10", "program": "our DFT code", "energy_above_hull_meV_per_atom": 0, "magnetic_order": "antiferromagnetic", "kind_of_order_is_decided_in_this_method": false}, "notes_on_the_results": {"notes": ["Part of U 6d lies far down, among the s bands, which pull its lower mark down to −14.0 eV, and can pull its centre too, which comes out at −4.31 eV, so neither is given as a value.", "The highest energy at which Cs 5p holds most of the states is −6.87 eV, and the next band begins 1.65 eV above that.", "The remaining notes are on the crystal's structure and ground state.", "The crystal's relaxation moved far from the starting structure.", "The crystal's strongest bonds, judged by their lengths, formed chains before its relaxation, and now form a three-dimensional network.", "The magnetic order is undecided, since the lowest states are too close to rank with confidence."]}, "run_times": {"this_property": ["Our DFT code, r²SCAN+rVV10 single point with density of states (24 atoms, 36 k-points, 270-point k-mesh for the density of states, spin-polarised): 2.5 min on 16 vCPUs (Intel Xeon)."]}}